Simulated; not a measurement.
{"formula": "Co2Pt", "space_group": "Immm", "property": "electric field gradients and quadrupole couplings", "method": {"name": "r²SCAN", "program": "dft", "known_error": "These runs use the DFT code's usual PAW data, as the ground state did."}, "notes": ["The gradients are for atoms at rest. Vzz is the tensor's principal value of largest size. A coupling is the size of eQVzz/h, for the isotope's tabulated quadrupole moment Q (Stone, IAEA, INDC(NDS)-0833, 2021).", "Spin–orbit coupling is left out, which can move the gradients at and beside Pt. In our tests it moved some heavy elements' by next to nothing, and Bi's in Bi₂Se₃ by over half.", "We haven't compared a gradient at Pt with measurement, so the known error doesn't cover it.", "The gradients are those of the magnetic state, whose order, uneven filling of the orbitals or slight distortion can give a site a gradient or an asymmetry that the structure's symmetry forbids. Where it makes a site's atoms differ, the largest is given. An NQR line leaves out the hyperfine field of that order, which would split it.", "The remaining notes are on the crystal's structure and ground state.", "r²SCAN puts the magnetic metals Cr, Fe and Co too low in energy beside many of their compounds, so one that has been made can seem unstable, most of all where that element is among its competing phases.", "r²SCAN can give a metal moments that are too large, or that the real one lacks, and can choose the wrong order."], "caution": "Some of these results are doubtful; see the notes after them.", "structure": {"cell": {"a": 2.642, "b": 3.575, "c": 7.951}, "sites": [["Co", "4i", 0, 0, 0.3245], ["Pt", "2a", 0, 0, 0]], "relaxed_in": "r²SCAN", "starting_structure": "a calculated one from the Alexandria database"}, "values": {"sites": {"Co": {"Vzz_1e21_V_per_m2": 1.18, "asymmetry": 0.08, "isotope": "59Co", "quadrupole_coupling_size_MHz": 11.9, "highest_NQR_line_MHz": 2.56}, "Pt": {"Vzz_1e21_V_per_m2": -10.5, "asymmetry": 0.89, "Vzz_axis": "along a (towards a neighbouring Pt)"}}}, "ground_state": {"method": "r²SCAN", "program": "dft", "energy_above_hull_meV_per_atom": 71, "magnetic_order": "ferromagnetic"}, "notes_on_the_results": {"notes": ["By Löwdin's projections in the DFT code, Pt's d orbitals hold 9.04 electrons, and dxy + dx²−y² − (dxz + dyz)/2 − dz² is +0.05, with z along the axis of Vzz. These counts move charge from anions to cations, so they compare only between sites with like neighbours, and to about 0.03 electron. A positive imbalance makes Vzz more positive, but uneven p orbitals, which aren't counted, often outweigh it.", "The gradient at Pt is what is left of large parts that cancel.", "At Co, a coarser mesh of k-points may change the gradient by up to a quarter, or by 0.04 × 10²¹ V/m² where it is small.", "Where the asymmetry is near 1, Vzz's sign and axis say little.", "The remaining notes are on the crystal's structure and ground state.", "Another structure of this formula, one from Alexandria in space group Pnma, lies 31 meV per atom below the crystal."]}, "run_times": {"this_property": ["r²SCAN single point with electric field gradients (3 atoms, 30,375 k-points, spin-polarised): 1.7 min on 16 vCPUs (Intel Xeon).", "r²SCAN single point with electric field gradients on a coarser k-mesh as a check (3 atoms, 11,664 k-points, spin-polarised): 54 s on 16 vCPUs (Intel Xeon).", "r²SCAN single point (3 atoms, 6,000 k-points, spin-polarised): 60 s on 16 vCPUs (Intel Xeon).", "Together these used 58 vCPU-minutes."]}}